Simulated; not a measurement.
{"formula": "UFe2Si2", "space_group": "I4/mmm", "property": "surface energy and work function", "of": {"face": "(0 0 1)", "termination": "half a plane of U, with Si at 1.18 Å beneath it as cut"}, "method": {"name": "r²SCAN on a slab", "program": "dft", "known_error": "In our r²SCAN tests on four faces of Fe and Ni, work functions were 0.25 to 1.0 eV too low, and Fe's mean surface energy matched measurement; other magnets' are untested."}, "notes": ["The slab was started in the crystal's magnetic order, and no other was tried at the face.", "Its f electrons can settle in other orbitals than the crystal's, which isn't checked directly. In our tests that moved a metal's surface energy by about 0.1 J/m², and made an oxide's far too high.", "The surface stress is rough: in our test on one face of a metal, it went from 0.8 to 1.9 N/m with the mesh and the thickness.", "The moments are sizes, for each element's outermost atoms, however deep those lie. Each is within a sphere whose radius is about 0.4 of its atom's shortest bond, so a change in that bond at the face changes the value by that alone.", "The cut leaves half of one plane on each side, and a face that ends in a whole plane can have very different values.", "The cut breaks 25.5 U–Fe (3.18 Å), 25.5 U–Si (3.04 Å) and 6.4 Si–Si (2.35 Å) bonds per nm², for the two new faces together.", "The slab is bare and stoichiometric. A learned potential (PET-OMat) chose its cut and starting positions, from which r²SCAN relaxed it, with its middle held. A reconstruction may have been missed, and no other thickness was tried.", "The values leave out spin–orbit coupling.", "The remaining notes are on the crystal's structure and ground state.", "A partly filled 5f shell has several states in r²SCAN, and a calculation can end in one that is up to 0.1 eV per atom above the lowest, with another gap and another ranking of the magnetic orders. In our tests, r²SCAN's volumes for metals with moments on uranium ran from 4% too small to 7% too large.", "DFT can miss strong correlation in the 5f bands of uranium, so the real states at the Fermi level may be quite different.", "r²SCAN can give a metal moments that are too large, or that the real one lacks, and can choose the wrong order."], "caution": "Some of these results are doubtful; see the notes after them.", "structure": {"cell": {"a": 3.963, "c": 9.95}, "sites": [["U", "2a", 0, 0, 0], ["Fe", "4d", 0, 0.5, 0.25], ["Si", "4e", 0, 0, 0.3818]], "relaxed_in": "r²SCAN", "starting_structure": "a calculated one from the Materials Project", "slab": {"atoms": 30, "thickness_A": 14.9, "surface_cell": {"a": 3.96, "b": 7.93, "gamma": 90.0}}}, "values": {"surface_energy_J_per_m2": 1.95, "work_function_eV": 3.2, "tensile_surface_stress_averaged_over_directions_N_per_m": 0.1, "outer_atoms_move_out_from_slab_middle_A": {"U": -0.62}, "moment_within_spheres_of_topmost_atoms_μB": {"U": 2.2, "Fe": {"least": 1.98, "greatest": 2.32}}, "their_moment_within_spheres_in_the_crystal_μB": {"U": 2.26, "Fe": 2.53}}, "ground_state": {"method": "r²SCAN", "program": "dft", "energy_above_hull_meV_per_atom": 0, "magnetic_order": "ferrimagnetic"}, "notes_on_the_results": {"notes": ["The final run, on a finer mesh than the relaxation's, leaves forces of up to 0.14 eV/Å, so the moves are rough.", "Another cut of this face gives 1.98 J/m², as the mean of its two sides.", "The remaining notes are on the crystal's structure and ground state.", "The ground state's moments on uranium are the spins alone, without the orbital moments that spin–orbit coupling brings. The real moments on uranium, and their order, may be quite different, and in many such metals they vanish."]}, "run_times": {"this_property": ["The learned potential PET-OMat, first guess at the structure, which DFT may not use (5 atoms): 8 s on 4 vCPUs (AMD EPYC).", "The learned potential PET-OMat, screening and relaxations of candidate slabs, 3 runs (at most 96 atoms): from 28 s (1 face) to 5.7 min (13 faces) on 16 vCPUs, summing to 6.6 min.", "r²SCAN relaxation in a fixed cell, 5 runs (spin-polarised, cell with vacuum): from 39 s (15 atoms, 100 k-points, 6 steps) to 3.5 min (25 atoms, 50 k-points, 11 steps) on 16 vCPUs (AMD EPYC), summing to 13 min.", "r²SCAN single point, 9 runs (spin-polarised): from 12 s (5 atoms, 14×14×14 k-mesh) to 3.9 min (30 atoms, 98 k-points, cell with vacuum) on 16 vCPUs (AMD EPYC), summing to 13 min.", "r²SCAN single point (5 atoms, 2,548 k-points, spin-polarised): 2.6 min on 4 vCPUs (AMD EPYC).", "Together these used 8.8 vCPU-hours.", "These runs were for 5 cuts of its faces together."]}}